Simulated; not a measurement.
{"formula": "RuIn3", "space_group": "P4_2/mnm", "property": "pair of antisites", "of": {"defect": "In and Ru on each other's sites", "charge": 0}, "method": {"name": "r²SCAN supercell, relaxed in a fixed cell", "program": "dft", "known_error": "It wasn't checked against measurement; in our tests larger cells changed it by up to 0.52 eV, and may change it by more where the two atoms aren't neighbours or leave their sites."}, "notes": ["Two nearby atoms of unlike elements, from among In and Ru, were exchanged in a supercell of 64 atoms that repeats every 12.3 Å, and all atoms were relaxed in the fixed cell.", "Only the neutral defect was calculated, though in a crystal with a gap a charged one may cost less.", "An element's sites are numbered in the order in which the structure lists them.", "The remaining notes are on the crystal's structure and ground state.", "In an intermetallic compound, boride, carbide or silicide of a transition metal, the gap in r²SCAN can be too wide as well as too narrow."], "values": {"energy_to_exchange_two_nearby_atoms_eV": 3.97}, "structure": {"cell": {"a": 7.022, "c": 7.297}, "sites": [["Ru", "4f", 0.156, 0.156, 0], ["In", "4c", 0, 0.5, 0], ["In", "8j", 0.3448, 0.3448, 0.2636]], "relaxed_in": "r²SCAN", "starting_structure": "a calculated one from the Materials Project"}, "ground_state": {"method": "r²SCAN", "program": "dft", "energy_above_hull_meV_per_atom": 0, "magnetic_order": "none"}, "notes_on_the_results": {"notes": ["The cheapest pair is In2–Ru (2.78 Å), whose exchange takes 3.97 eV.", "The mean distance to the atoms that were nearest to each site goes from 2.75 to 2.80 Å with Ru on In2's site (1 In and 2 Ru, which end at 2.40 to 3.17 Å) and from 2.73 to 2.92 Å with In on Ru's site (7 In and 1 Ru, which end at 2.83 to 3.01 Å). Those atoms are each site's nearest before the swap, and needn't be so afterwards. The distances that shorten by 0.4 Å or more, to under 3.6 Å, are 1 In–Ru from 3.17 to 2.68 Å, 1 In–Ru from 3.28 to 2.79 Å, 1 In–In from 3.85 to 3.25 Å and 1 In–In from 3.85 to 3.42 Å. In all, 3 In move by 0.7 to 0.9 Å.", "The crystal's gap in r²SCAN is 0.39 eV, and the swap leaves no level deep in it, and no free electrons or holes.", "A learned potential (PET-OMat) gave DFT its first guesses, and found no other low minimum by pushing the atoms around this pair, leaving aside any in which it goes back. Also relaxed: In2–Ru (2.69 Å), 0.18 eV higher; In1–Ru (2.65 Å), 0.25 eV higher.", "The remaining notes are on the crystal's structure and ground state.", "The crystal's relaxation began in space group P-4n2 with 16 atoms in the primitive cell, and ended within 0.03 Å of the higher symmetry of space group P4_2/mnm."]}, "run_times": {"this_property": ["The learned potential PET-OMat, relaxations of a supercell with an antisite pair (64 atoms, 3 defect positions): 49 s on 16 vCPUs (Intel Xeon).", "r²SCAN relaxation in a fixed cell, 6 runs (64 atoms, 2×2×2 k-mesh): from 52 s (7 steps) to 2.1 min (spin-polarised, 4 steps) on 16 vCPUs (Intel Xeon), summing to 8.1 min.", "r²SCAN single point, 8 runs (64 atoms): from 93 s to 4.2 min (both of those: 2×2×2 k-mesh, spin-polarised) on 16 vCPUs (Intel Xeon), summing to 18 min.", "r²SCAN single point (16 atoms, 32 k-points): 13 s on 4 vCPUs (Intel Xeon).", "Together these used 7.2 vCPU-hours.", "Its runs, timed or not, include those on the perfect crystal."]}}